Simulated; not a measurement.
{"formula": "RbTl3Mn2Cl9", "space_group": "P-3m1", "property": "orbital make-up of the electronic states", "method": {"name": "r²SCAN+U+rVV10 (U = 1.7 eV on Mn), with Löwdin's projections of the states", "program": "our DFT code", "known_error": "In our tests on eleven compounds of Cr to Ni, VASP's U, which acts on other orbitals than our DFT code's, gave the d states 1 to 9 points more of the valence edge, in one made the lowest empty state another band's, and moved the d states' centre up by up to 0.4 eV and the anion's p down by up to 0.6 in the five where those were compared, while another choice of orbitals often changes a share by 10 to 60% of itself."}, "notes": ["Our DFT code projects the states on free atoms' orbitals, made orthogonal by Löwdin's method, and our own script averages over energy, so counts and shares are approximate.", "A shell's centre is the mean energy of the middle 80% of its filled states, over all its element's atoms, and its marks are the means around their 10% and 90% points. Its count includes its share of the bonds, so a formally empty shell has one too.", "Energies are from the Fermi level, and states are counted down to −12 eV, or −17 for Rb 4p, Tl 6s, Tl 6p and Cl 3p. A shell may have gaps between its marks, so its centre is a mean and needn't be a level. Weight in a distant band can pull a mark far out, and the centre too.", "The U lowers the filled states of the shell that it acts on and raises the empty ones, so these figures depend on its size.", "Densities of states are of both spins, and are converged to about 5%, except beside narrow peaks and in dips. Those at the Fermi level are averaged over about 0.1 eV, so beside a steep edge they take in its tail.", "The empty d shell of Rb isn't projected on, though those of Ca, Sr and Ba are. So the other atoms' figures take in part of that weight, and can read up to about a fifth higher than they would beside one of those three.", "The rest of the states lies in shells that aren't named, such as most elements' outer s, or in no orbital, as between the atoms. Most metals' empty p shells aren't projected on, so their neighbours' counts and shares take in part of that weight.", "These states are calculated without spin–orbit coupling, which would split Rb 4p and Tl 6p.", "The remaining notes are on the crystal's structure and ground state.", "r²SCAN+U+rVV10 can choose the wrong magnetic order, or give one to a crystal that really has none."], "caution": "The crystal's structure or ground state is in some doubt; see the notes after the results.", "structure": {"cell": {"a": 6.968, "c": 10.555}, "sites": [["Rb", "1a", 0, 0, 0], ["Tl", "1b", 0, 0, 0.5], ["Tl", "2d", "1/3", "2/3", 0.2594], ["Mn", "2d", "1/3", "2/3", 0.6494], ["Cl", "3f", 0.5, 0, 0.5], ["Cl", "6i", 0.1661, 0.8339, 0.7653]], "relaxed_in": "r²SCAN+U+rVV10 (U = 1.7 eV on Mn)", "starting_structure": "a calculated one from the Alexandria database"}, "values": {"filled_shells": {"Rb 4p": {"electrons_per_atom": 6.0, "centre_eV": -9.78, "lower_mark_eV": -9.8, "upper_mark_eV": -9.7}, "Tl 6s": {"electrons_per_atom": 2.0, "centre_eV": -3.72, "lower_mark_eV": -5.2, "upper_mark_eV": -1.3}, "Tl 6p": {"electrons_per_atom": 0.7, "centre_eV": null, "lower_mark_eV": null, "upper_mark_eV": -1.8}, "Mn 3d": {"electrons_per_atom": 5.1, "centre_eV": -3.68, "lower_mark_eV": -5.0, "upper_mark_eV": -1.3}, "Cl 3p": {"electrons_per_atom": 5.5, "centre_eV": -2.45, "lower_mark_eV": -4.6, "upper_mark_eV": -1.2}}, "states_at_the_fermi_level_per_eV_per_atom": 0.15, "mean_states_per_eV_per_atom_in_ranges_from_the_fermi_level": {"−1.5 to 0 eV": 0.58, "−0.3 to 0 eV": 0.1, "0 to 0.3 eV": 0.22, "0 to 1.5 eV": 0.044}, "shares_at_the_fermi_level_percent": {"Cl 3p": 64, "Mn 3d": 34, "the rest": 2}, "states_at_the_fermi_level_per_eV_per_atom_of_its_element": {"Tl 6s": 0.0, "Tl 6p": 0.0, "Mn 3d": 0.37, "Cl 3p": 0.16}}, "ground_state": {"method": "r²SCAN+U+rVV10", "program": "our DFT code", "energy_above_hull_meV_per_atom": 86, "magnetic_order": "ferromagnetic", "kind_of_order_is_decided_in_this_method": false}, "notes_on_the_results": {"notes": ["Part of Tl 6p lies far down, among the s bands, which pull its lower mark down to −15.2 eV, and can pull its centre too, which comes out at −5.30 eV, so neither is given as a value.", "Within 1.5 eV of the Fermi level the density of states, per eV and atom and averaged over about 0.1 eV, is highest (1.75) at −1.30 eV. It stays above half of that from −2.12 to −1.07 eV, which reaches beyond those 1.5 eV. Within 1.5 eV of the Fermi level it is lowest (0.000) at the upper end of that range.", "The remaining notes are on the crystal's structure and ground state.", "The magnetic order is undecided, since the lowest states are too close to rank with confidence.", "The Mn ions lie on a symmetry axis and, by a rough count from the net moment, may have their d level partly filled, and no run started from a Jahn–Teller distortion that alternates from ion to ion. So r²SCAN+U+rVV10 could have missed a gap that needs such a distortion, or an order of the orbitals or charges.", "The electrons with a U may settle in several states, and this is the lowest that a search found in this cell.", "The ground state's Fermi level lies about 0.2 eV below a gap of about 2.9 eV, with 1 hole between them for every 15 atoms.", "The crystal comes out as a metal with its U, which suits insulators: a U favours moments, and an order of charges or orbitals that would open a gap can be missed."]}, "run_times": {"this_property": ["Our DFT code, r²SCAN+U+rVV10 single point with density of states (15 atoms, 144 k-points, 847-point k-mesh for the density of states, spin-polarised): 39 s on 16 vCPUs (AMD EPYC)."]}}